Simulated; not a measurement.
{"formula": "CdGeI4", "space_group": "C2/m", "property": "spin–orbit splittings at the band edges", "method": {"name": "r²SCAN with spin–orbit coupling", "program": "dft", "known_error": "In our tests on 11 semiconductors with no atom heavier than tellurium, r²SCAN's split-off energies were typically 5% under the measured ones (in Carrier and Wei, arXiv:cond-mat/0403409), while its gaps are usually too narrow, and its spin splittings have had only one test against measurement (Sakano et al., arXiv:1205.3005)."}, "notes": ["The bands, and so the gap, were made self-consistent with spin–orbit coupling, with no atom moved.", "The crystal has an inversion, which with time reversal keeps every level twofold, so no band's spins are split.", "Coordinates of k are in the reciprocal axes of the conventional cell.", "The remaining notes are on the crystal's structure and ground state.", "The gap of a halide in r²SCAN+rVV10 is typically 25 to 35% too narrow, by our tests."], "values": {"r²SCAN_gap_without_the_coupling_eV": 2.23, "r²SCAN_gap_with_the_coupling_eV": 2.16, "valence_top_at": "near k = (0, 0.06, 0.5)", "conduction_bottom_at": "near k = (0, 0.47, 0.5)", "valence_spin_splitting_meV": 0, "valence_spin_splitting_coefficient_α_eV_Å": 0, "conduction_spin_splitting_meV": 0, "conduction_spin_splitting_coefficient_α_eV_Å": 0}, "structure": {"cell": {"a": 15.664, "b": 4.237, "c": 7.322, "beta": 118.11}, "sites": [["Cd", "2a", 0, 0, 0], ["Ge", "2d", 0, 0.5, 0.5], ["I", "4i", 0.1263, 0, 0.7932], ["I", "4i", 0.3745, 0, 0.7083]], "relaxed_in": "r²SCAN+rVV10", "starting_structure": "a calculated one, made by putting other elements into a structure from the Materials Project or the Crystallography Open Database and relaxing it with the learned potential PET-OMat"}, "ground_state": {"method": "r²SCAN+rVV10", "program": "dft", "energy_above_hull_meV_per_atom": 5, "magnetic_order": "none"}, "notes_on_the_results": {"notes": ["Without the coupling, neither edge is a threefold level that lies clear of the other bands, so no split-off energy is given."]}, "run_times": {"this_property": ["r²SCAN single point, 2 runs (6 atoms): 7 s (48 k-points) and 15 s (200 k-points) on 4 vCPUs (Intel Xeon 6975P-C).", "r²SCAN single point with band energies, 3 runs (6 atoms, 48 k-points): from 10 s (bands at 93 k-points) to 13 s (bands at 15 k-points) on 4 vCPUs, summing to 35 s.", "r²SCAN+SOC single point with band energies (6 atoms, 48 k-points, with a search for the band edges over many further k-points): 10 s on 16 vCPUs (AMD EPYC).", "Together these used 6.5 vCPU-minutes."]}}